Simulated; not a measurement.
{"formula": "Rb2SrCd2O4", "space_group": "C2/m", "property": "relaxed structure and formation energy", "method": {"name": "r²SCAN", "program": "dft", "known_error": "On oxides and halides in our tests, it missed measured formation enthalpies by 0.07 eV per atom and volumes by 1% on average. Its competing phases and elements may have used any of our builds. Put on one zero, their energies agreed within 0.13 meV per atom in nine of ten, but about one magnetic run in fifty ended in another state."}, "notes": ["A learned potential took the relaxation's first steps, and DFT finished it. No distortion of lower symmetry was looked for, except any that an order of spins or orbitals brings, so the crystal may be unstable against one.", "The hull is built from a list of measured and predicted phases of these elements, in the same method. Most of those were relaxed by a learned potential and then loosely by DFT, which in a few left the potential's cell as it was.", "A label such as O1 counts that element's sites, in the structure's order.", "The formation energy is relative to bcc Rb, fcc Sr (ferromagnetic in r²SCAN, unlike the real metal; the moments lower that metal by about 8 meV per Sr atom), hcp Cd and O₂ molecules.", "Our list of phases has no other structure of this formula, so none was compared.", "The gap of an oxide of Zn, Cd, In or tetravalent Sn in r²SCAN is often half the real one."], "structure": {"cell": {"a": 13.118, "b": 3.797, "c": 9.3, "beta": 129.26}, "sites": [["Rb", "4i", 0.1758, 0, 0.7821], ["Sr", "2a", 0, 0, 0], ["Cd", "4i", 0.3697, 0, 0.6289], ["O", "4i", 0.2184, 0, 0.3334], ["O", "4i", 0.4387, 0, 0.118]], "relaxed_in": "r²SCAN", "before_relaxation": {"source": "a calculated one from the Alexandria database", "space_group": "C2/m", "cell": {"a": 13.311, "b": 3.858, "c": 9.454, "beta": 129.42}, "sites": [["Rb", "4i", 0.1751, 0, 0.7822], ["Sr", "2a", 0, 0, 0], ["Cd", "4i", 0.3685, 0, 0.6303], ["O", "4i", 0.2199, 0, 0.3322], ["O", "4i", 0.4383, 0, 0.1162]]}}, "values": {"formation_energy_eV_per_atom": -1.644, "energy_above_hull_meV_per_atom": 0, "cohesive_energy_eV_per_atom": 3.51, "band_gap_eV": 1.76, "gap_is_direct": true, "least_direct_gap_eV": 1.76, "density_g_per_cm3": 5.07, "volume_Å3_per_atom": 19.93, "magnetic_order": "none", "dimensions_of_bonding": 3, "is_polar": false, "nearest_neighbours_Å": {"Cd–O": 2.09, "Sr–O": 2.56, "Rb–O": 2.83}, "neighbours": {"Rb": "5 O (1 at 2.83, 2 at 2.91 and 2 at 2.93 Å) [RbO₅ square pyramid]", "Sr": "6 O at 2.56 Å [SrO₆ octahedron, angles 84 to 96°]", "Cd": "4 O (1 at 2.09, 1 at 2.14 and 2 at 2.36 Å) [CdO₄, with angles of 93, 101, 107 and 157°]", "O1": "3 Cd (1 at 2.14 and 2 at 2.36 Å), 1 Sr at 2.56 Å and 2 Rb at 2.93 Å", "O2": "1 Cd at 2.09 Å, 2 Sr at 2.56 Å and 3 Rb (1 at 2.83 and 2 at 2.91 Å)"}, "shortest_distances_of_other_pairs_Å": {"Cd–Cd": 3.11, "Sr–Cd": 3.31, "Rb–Cd": 3.62, "Rb–Rb": 3.72, "Sr–Sr": 3.8, "Rb–Sr": 3.86}, "lowest_mixture_of_other_formulas": [{"formula": "Rb2Cd2O3", "space_group": "P2_1/c", "share_of_atoms": 0.778, "formation_energy_eV_per_atom": -1.256, "structure_is_from": "the Materials Project"}, {"formula": "SrO", "space_group": "Fm-3m", "share_of_atoms": 0.222, "formation_energy_eV_per_atom": -2.976, "structure_is_from": "the Materials Project"}], "energy_above_that_mixture_meV_per_atom": -5}, "notes_on_the_results": {"notes": ["Through its 6 O, Sr shares edges with 2 Sr and 4 Cd, and corners with 2 Cd. Through its 4 O, Cd shares edges with 2 Sr and 2 Cd, and corners with 1 Sr and 2 Cd (Cd–O–Cd 107°). That count leaves out Rb.", "The relaxed crystal is itself among the listed phases, one from Alexandria.", "No moments survive from a start with parallel spins.", "The band gap is direct, at Γ."]}, "run_times": {"relaxation_and_ground_state": ["The learned potential PET-MAD, first guess at the structure, which DFT may not use (9 atoms): 16 s on 4 vCPUs (AMD EPYC).", "r²SCAN single point, 2 runs (9 atoms): 16 s (60 k-points, spin-polarised) and 22 s (240 k-points) on 4 vCPUs (Intel Xeon).", "r²SCAN relaxation (9 atoms, 60 k-points, 5 steps): 25 s on 4 vCPUs (Intel Xeon Platinum 8175M).", "r²SCAN single point with band energies (9 atoms, 60 k-points, bands at 114 k-points): 6 s on 16 vCPUs (AMD EPYC).", "r²SCAN single point with band energies, 2 runs (9 atoms, 60 k-points): 9 s (bands at 29 k-points) and 10 s (bands at 15 k-points) on 4 vCPUs.", "Together these used 8.1 vCPU-minutes."]}}